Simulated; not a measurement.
{"material": "ScCu₂Ga on GaN(0001)", "family": "contacts to nitride semiconductors", "design": {"semiconductor": "GaN", "face": "(0001)", "contact": "ScCu2Ga"}, "name": "ScCu₂Ga on GaN(0001)", "semiconductor": "GaN", "semiconductor_face": "(0001)", "contact": "ScCu2Ga", "contact_structure": "relaxed from COD 1524876", "contact_space_group": "Fm-3m", "spin": "none, so any magnetic order is left out", "terminating_element": null, "segregated_element": null, "method": "Periodic cells of alternating semiconductor and contact, each with two interfaces and its own orientation of the contact, which takes the strain. The learned potential PET-MAD chose each cell's endings and arrangement. Our DFT code then relaxed all but the semiconductor's middle in r²SCAN (PAW, 480 eV). A barrier joins r²SCAN's Fermi level to the bulk's HSE06 band edges through the electrostatic potential in that middle, with spin–orbit coupling in the valence edge. It is the named face's, and the interface energy is the mean of that face's and the opposite one's. The interface energy is against the bulk semiconductor and the strained contact, whose strain energy is the learned potential's, at the chemical potentials given, which are in the middle of any range that is left free, and against the pure element for any added atoms. That with no reservoir has each cell at the potentials that favour it least, of those that the two crystals allow. A relaxation has settled once its forces are under 0.12 eV/Å and the next step promises under 0.03 eV, or once they are under 0.35 eV/Å and two steps have gained under 0.03 eV.", "check_against_measurements": {"summary": "This method failed its comparison with measurements on such contacts. Against published electron barriers of 13 contacts on GaN and AlN, it was 1.16 eV off (root mean square), though studies of n-type and p-type layers differ by more than that among themselves. Within one study, the difference between two contacts was 1.00 eV off, which is worse than the 0.42 eV of predicting none. AlGaN₂, BN, most compounds and interface energies are unchecked. That comparison came before the search was made to favour stoichiometric faces, and a rerun of most of its cases was still worse than predicting none. The calculated gaps of GaN and AlN are 3.15 and 5.61 eV, against a measured 3.43 (Liu et al., MRS Proceedings) and 6.02 (Physical Review B 82, 075208, 2010). So these values are this method's, and aren't known to be a real contact's.", "properties": {}}, "notes": ["on this polar face the barrier is rough, as the potential's slope in the semiconductor's middle is followed in a straight line to the face", "every interface is clean and at 0 K; the search lets the outer 3 to 4 Å of each crystal mix, which for a reactive metal can take up most or all of the contact, as that may be only 11 Å thick", "the search is short and can miss the lowest arrangement, and the barriers have no image lowering or band bending", "the k-mesh is shifted to leave out the zone's centre, so states at a band's very edge aren't sampled; a negative barrier means that the Fermi level lies in the band, and its size is rough", "VASP supplied the band edges' small steps from the k-mesh to the true extrema, and the spin–orbit shift", "in choosing the cells, any more or less N than a stoichiometric face has was priced at whichever end of the semiconductor's range of chemical potentials favours it least", "the search could add or remove outer atoms, so the element that meets the contact needn't be the one that usually ends this face"], "caution": "Some of these results are doubtful; see the notes after them.", "electron_barrier_eV": 1.25, "hole_barrier_eV": 1.9, "hse06_band_gap_eV": 3.15, "interface_energy_J_per_m2": -0.19, "interface_energy_with_no_reservoir_J_per_m2": 1.15, "values_are": "means over the cells", "cells_without_a_result": 0, "barrier_standard_error_eV": 0.27, "barrier_standard_error_is": "from the 0.27 eV by which such a contact's cells usually scatter", "chemical_potentials_against_the_elements_eV": {"Ga": -0.65, "N": -0.65, "Sc": -0.49, "Cu": -0.25}, "cells": [{"contact_face": "(111)", "contact_strains_percent": [-2.7, -2.7], "area_angstrom2": 61.6, "formula": "Cu26Ga66N60Sc18", "electron_barrier_eV": 1.25, "hole_barrier_eV": 1.9, "interface_energy_J_per_m2": -0.19, "rough_electron_barrier_at_the_opposite_face_eV": 0.82, "depth_of_the_deepest_atom_whose_bonding_differs_from_the_bulks_angstrom": 5.1, "k_mesh": [4, 4, 1], "largest_force_eV_per_angstrom": 0.142, "relaxation_settled": true, "thickest_mixed_layer_angstrom": 1.5, "contact_atoms": 56, "contact_atoms_over_3.6_angstrom_from_the_semiconductors": 34, "structure_from_the_learned_potential": {"lattice_angstrom": [[-1.594, 8.284, 0.0], [-6.377, -5.523, 0.0], [0.799, 4.463, 35.119]], "species": ["Cu", "Cu", "Cu", "Ga", "Ga", "Ga", "Cu", "Cu", "Cu", "Cu", "Ga", "Cu", "Sc", "Sc", "N", "N", "N", "N", "N", "N", "N", "Sc", "Sc", "Ga", "Ga", "Ga", "Ga", "Ga", "N", "N", "N", "N", "N", "N", "N", "Ga", "Ga", "Ga", "Ga", "Ga", "Ga", "Ga", "N", "N", "N", "N", "N", "N", "N", "Ga", "Ga", "Ga", "Ga", "Ga", "Ga", "Ga", "N", "N", "N", "N", "N", "N", "N", "Ga", "Ga", "Ga", "Ga", "Ga", "Ga", "Ga", "N", "N", "N", "N", "N", "N", "N", "Ga", "Ga", "Ga", "Ga", "Ga", "Ga", "Ga", "N", "N", "N", "N", "N", "N", "N", "Ga", "Ga", "Ga", "Ga", "Ga", "Ga", "Ga", "N", "N", "N", "N", "N", "N", "N", "Ga", "Ga", "Ga", "Ga", "Ga", "Ga", "Ga", "Ga", "Ga", "Ga", "N", "N", "Ga", "N", "N", "Ga", "N", "N", "Ga", "Ga", "N", "Sc", "Cu", "N", "Sc", "Sc", "N", "N", "N", "Sc", "Sc", "Sc", "Cu", "Cu", "Cu", "Cu", "Cu", "Ga", "Ga", "Ga", "Ga", "Cu", "Cu", "Cu", "Cu", "Sc", "Sc", "Sc", "Sc", "Cu", "Cu", "Cu", "Cu", "Ga", "Ga", "Ga", "Ga", "Cu", "Cu", "Cu", "Cu", "Sc", "Sc", "Sc", "Sc"], "cartesian_positions_angstrom": [[-4.156, 0.257, -14.664], [-1.789, 6.902, -15.032], [-4.932, 3.911, -14.177], [-2.42, 4.536, -14.213], [-5.922, 1.779, -14.138], [-1.662, 0.507, -14.178], [-0.784, 2.805, -13.597], [-3.984, 5.409, -12.598], [-7.49, 3.389, -12.954], [-5.86, -0.423, -12.918], [-4.783, -2.642, -12.92], [-3.22, -0.503, -12.634], [-3.357, 2.356, -12.286], [-1.656, 6.427, -12.144], [-7.925, 2.598, -10.931], [-4.697, -2.836, -10.884], [-6.53, 0.027, -10.927], [-1.819, 2.802, -10.852], [-3.18, 5.582, -10.761], [-3.107, 0.144, -10.76], [-4.684, 2.705, -10.67], [-6.453, -3.715, -10.305], [-4.793, -0.9, -10.204], [-4.762, 4.556, -10.112], [-6.302, 1.849, -10.115], [-1.631, -0.866, -10.054], [-1.647, 4.542, -10.078], [-3.171, 1.828, -9.802], [-4.779, 4.607, -8.146], [-6.382, -3.681, -8.151], [-6.375, 1.839, -8.155], [-1.591, -0.91, -8.121], [-1.59, 4.595, -8.139], [-4.783, -0.915, -8.09], [-3.176, 1.836, -7.944], [-4.794, -2.763, -7.483], [-6.368, -5.506, -7.478], [-3.188, 5.52, -7.48], [-6.372, 0.006, -7.467], [-4.808, 2.783, -7.44], [-1.545, 2.767, -7.418], [-3.198, -0.039, -7.404], [-4.781, -2.767, -5.525], [-6.382, 0.005, -5.52], [-3.183, -0.009, -5.478], [-4.791, 2.767, -5.504], [0.004, -0.003, -5.527], [-1.583, 2.77, -5.488], [-3.188, 5.522, -5.53], [-6.367, -3.686, -4.866], [-1.594, 4.61, -4.863], [-4.789, -0.928, -4.869], [-6.379, 1.841, -4.864], [-1.584, -0.925, -4.864], [-3.187, 1.844, -4.867], [-4.783, 4.609, -4.867], [-6.377, -3.682, -2.917], [-1.594, 4.602, -2.917], [-4.783, -0.92, -2.917], [-6.377, 1.841, -2.917], [-1.594, -0.92, -2.917], [-3.188, 1.841, -2.917], [-4.783, 4.602, -2.917], [-4.783, -2.761, -2.277], [-6.377, 0.0, -2.277], [-3.188, 0.0, -2.277], [-4.783, 2.761, -2.277], [0.0, 0.0, -2.277], [-1.594, 2.761, -2.277], [-3.188, 5.522, -2.277], [-4.783, -2.761, -0.32], [-6.377, 0.0, -0.32], [-3.188, 0.0, -0.32], [-4.783, 2.761, -0.32], [0.0, 0.0, -0.32], [-1.594, 2.761, -0.32], [-3.188, 5.522, -0.32], [-6.377, -3.682, 0.32], [-1.594, 4.602, 0.32], [-4.783, -0.92, 0.32], [-6.377, 1.841, 0.32], [-1.594, -0.92, 0.32], [-3.188, 1.841, 0.32], [-4.783, 4.602, 0.32], [-6.377, -3.682, 2.277], [-1.594, 4.602, 2.277], [-4.783, -0.92, 2.277], [-6.377, 1.841, 2.277], [-1.594, -0.92, 2.277], [-3.188, 1.841, 2.277], [-4.783, 4.602, 2.277], [-4.783, -2.761, 2.917], [-6.377, 0.0, 2.917], [-3.188, 0.0, 2.917], [-4.783, 2.761, 2.917], [0.0, 0.0, 2.917], [-1.594, 2.761, 2.917], [-3.188, 5.522, 2.917], [-4.819, -2.784, 4.898], [-6.377, -0.031, 4.892], [-3.177, -0.005, 4.916], [-4.736, 2.797, 4.795], [-0.027, 0.004, 4.854], [-1.604, 2.779, 4.962], [-3.172, 5.522, 4.925], [-6.415, -3.721, 5.568], [-1.584, 4.63, 5.637], [-4.79, -0.945, 5.549], [-6.386, 1.839, 5.392], [-1.554, -0.934, 5.547], [-3.218, 1.86, 5.495], [-4.786, 4.611, 5.496], [-5.567, 2.519, 7.395], [-3.417, 5.482, 8.349], [-3.428, -0.202, 7.669], [-1.675, 4.626, 7.666], [-3.487, 1.778, 7.581], [-4.884, -2.573, 7.911], [-1.624, -0.937, 7.559], [-4.99, 4.502, 7.479], [-1.793, 2.736, 8.155], [-6.51, -3.716, 7.608], [-5.384, -1.611, 9.518], [-6.761, -0.183, 9.0], [-0.239, 0.03, 8.569], [-6.452, 1.819, 8.989], [-4.259, 2.596, 9.666], [-4.838, 5.987, 10.319], [-2.186, 2.739, 10.148], [-6.505, -3.053, 10.665], [-5.132, -0.603, 11.382], [-7.216, -0.118, 11.005], [-0.464, 0.439, 10.511], [-4.474, 1.255, 11.094], [-6.856, 1.926, 11.128], [-2.688, 4.617, 11.214], [-2.393, 0.726, 11.252], [-5.553, 4.342, 11.95], [-3.126, -1.828, 12.844], [-4.308, 2.211, 12.87], [-6.439, -4.741, 13.042], [-7.22, -0.505, 13.104], [-2.498, 6.781, 14.019], [-1.674, 2.665, 13.723], [-4.903, -0.152, 14.276], [-5.716, 4.005, 14.317], [-3.343, 4.474, 13.852], [-6.499, 1.716, 14.178], [-2.517, 0.36, 13.94], [-5.584, -2.435, 13.487], [-3.893, 2.211, 15.557], [-7.347, -0.733, 15.683], [-3.266, -1.966, 15.645], [-6.617, -4.632, 15.669], [-2.489, 6.766, 16.73], [-5.683, 3.987, 16.851], [-1.687, 2.636, 17.162], [-4.882, -0.112, 16.827], [-3.302, 4.506, 17.737], [-6.512, 1.69, 17.469], [-2.496, 0.292, 17.696], [-5.623, -2.408, 17.513], [-4.095, 2.169, 18.107], [-7.226, -0.723, 18.412], [-3.368, -2.002, 18.446], [-6.475, -4.583, 18.364], [-4.897, 0.141, 19.576], [-2.025, 2.511, 19.892], [-5.637, 3.728, 19.559], [-2.373, 6.851, 19.404]]}, "structure_relaxed_in_r2scan": {"lattice_angstrom": [[-1.594, 8.284, 0.0], [-6.377, -5.523, 0.0], [0.821, 4.595, 34.986]], "species": ["Cu", "Cu", "Cu", "Ga", "Ga", "Ga", "Cu", "Cu", "Cu", "Cu", "Ga", "Cu", "Sc", "Sc", "N", "N", "N", "N", "N", "N", "N", "Sc", "Sc", "Ga", "Ga", "Ga", "Ga", "Ga", "N", "N", "N", "N", "N", "N", "N", "Ga", "Ga", "Ga", "Ga", "Ga", "Ga", "Ga", "N", "N", "N", "N", "N", "N", "N", "Ga", "Ga", "Ga", "Ga", "Ga", "Ga", "Ga", "N", "N", "N", "N", "N", "N", "N", "Ga", "Ga", "Ga", "Ga", "Ga", "Ga", "Ga", "N", "N", "N", "N", "N", "N", "N", "Ga", "Ga", "Ga", "Ga", "Ga", "Ga", "Ga", "N", "N", "N", "N", "N", "N", "N", "Ga", "Ga", "Ga", "Ga", "Ga", "Ga", "Ga", "N", "N", "N", "N", "N", "N", "N", "Ga", "Ga", "Ga", "Ga", "Ga", "Ga", "Ga", "Ga", "Ga", "Ga", "N", "N", "Ga", "N", "N", "Ga", "N", "N", "Ga", "Ga", "N", "Sc", "Cu", "N", "Sc", "Sc", "N", "N", "N", "Sc", "Sc", "Sc", "Cu", "Cu", "Cu", "Cu", "Cu", "Ga", "Ga", "Ga", "Ga", "Cu", "Cu", "Cu", "Cu", "Sc", "Sc", "Sc", "Sc", "Cu", "Cu", "Cu", "Cu", "Ga", "Ga", "Ga", "Ga", "Cu", "Cu", "Cu", "Cu", "Sc", "Sc", "Sc", "Sc"], "cartesian_positions_angstrom": [[-4.116, 0.279, -14.623], [-1.746, 6.94, -15.047], [-4.886, 3.911, -14.177], [-2.351, 4.547, -14.208], [-5.886, 1.774, -14.087], [-1.631, 0.501, -14.146], [-0.757, 2.796, -13.585], [-3.95, 5.423, -12.629], [-7.436, 3.4, -12.965], [-5.908, -0.464, -12.934], [-4.766, -2.634, -12.897], [-3.249, -0.513, -12.608], [-3.366, 2.366, -12.335], [-1.646, 6.457, -12.159], [-7.92, 2.6, -10.904], [-4.703, -2.844, -10.824], [-6.542, 0.029, -10.908], [-1.841, 2.82, -10.85], [-3.189, 5.593, -10.755], [-3.092, 0.144, -10.733], [-4.689, 2.701, -10.668], [-6.474, -3.708, -10.339], [-4.797, -0.891, -10.229], [-4.761, 4.555, -10.117], [-6.304, 1.849, -10.112], [-1.625, -0.869, -10.051], [-1.656, 4.553, -10.09], [-3.174, 1.836, -9.818], [-4.779, 4.602, -8.137], [-6.392, -3.684, -8.158], [-6.375, 1.84, -8.142], [-1.592, -0.913, -8.109], [-1.595, 4.596, -8.132], [-4.785, -0.912, -8.096], [-3.18, 1.836, -7.951], [-4.798, -2.766, -7.506], [-6.37, -5.506, -7.484], [-3.19, 5.518, -7.481], [-6.376, 0.003, -7.475], [-4.807, 2.78, -7.443], [-1.552, 2.767, -7.428], [-3.2, -0.036, -7.414], [-4.783, -2.766, -5.53], [-6.382, 0.004, -5.518], [-3.186, -0.01, -5.479], [-4.791, 2.766, -5.499], [0.001, -0.001, -5.523], [-1.584, 2.768, -5.488], [-3.188, 5.521, -5.524], [-6.368, -3.684, -4.869], [-1.594, 4.609, -4.865], [-4.791, -0.929, -4.872], [-6.382, 1.841, -4.867], [-1.586, -0.925, -4.866], [-3.188, 1.843, -4.869], [-4.786, 4.609, -4.871], [-6.377, -3.682, -2.917], [-1.594, 4.602, -2.917], [-4.783, -0.92, -2.917], [-6.377, 1.841, -2.917], [-1.594, -0.92, -2.917], [-3.188, 1.841, -2.917], [-4.783, 4.602, -2.917], [-4.783, -2.761, -2.277], [-6.377, 0.0, -2.277], [-3.188, 0.0, -2.277], [-4.783, 2.761, -2.277], [0.0, 0.0, -2.277], [-1.594, 2.761, -2.277], [-3.188, 5.522, -2.277], [-4.783, -2.761, -0.32], [-6.377, 0.0, -0.32], [-3.188, 0.0, -0.32], [-4.783, 2.761, -0.32], [0.0, 0.0, -0.32], [-1.594, 2.761, -0.32], [-3.188, 5.522, -0.32], [-6.377, -3.682, 0.32], [-1.594, 4.602, 0.32], [-4.783, -0.92, 0.32], [-6.377, 1.841, 0.32], [-1.594, -0.92, 0.32], [-3.188, 1.841, 0.32], [-4.783, 4.602, 0.32], [-6.377, -3.682, 2.277], [-1.594, 4.602, 2.277], [-4.783, -0.92, 2.277], [-6.377, 1.841, 2.277], [-1.594, -0.92, 2.277], [-3.188, 1.841, 2.277], [-4.783, 4.602, 2.277], [-4.783, -2.761, 2.917], [-6.377, 0.0, 2.917], [-3.188, 0.0, 2.917], [-4.783, 2.761, 2.917], [0.0, 0.0, 2.917], [-1.594, 2.761, 2.917], [-3.188, 5.522, 2.917], [-4.814, -2.79, 4.859], [-6.365, -0.037, 4.879], [-3.196, -0.015, 4.904], [-4.725, 2.788, 4.789], [-0.023, -0.001, 4.844], [-1.613, 2.779, 4.937], [-3.184, 5.541, 4.906], [-6.41, -3.712, 5.542], [-1.588, 4.643, 5.598], [-4.771, -0.958, 5.629], [-6.388, 1.826, 5.398], [-1.58, -0.905, 5.565], [-3.214, 1.824, 5.525], [-4.791, 4.612, 5.479], [-5.46, 2.539, 7.356], [-3.386, 5.517, 8.264], [-3.158, -0.085, 8.322], [-1.683, 4.68, 7.606], [-3.449, 1.843, 7.568], [-4.894, -2.443, 7.807], [-1.543, -0.892, 7.524], [-4.986, 4.525, 7.467], [-1.752, 2.804, 8.117], [-6.495, -3.653, 7.546], [-5.513, -1.519, 9.394], [-6.765, -0.066, 8.892], [-0.142, 0.117, 8.506], [-6.39, 1.92, 8.945], [-4.227, 2.786, 9.621], [-4.591, 6.319, 10.24], [-2.148, 2.865, 10.106], [-6.467, -2.914, 10.622], [-5.039, -0.432, 11.166], [-7.169, 0.034, 10.944], [-0.396, 0.579, 10.446], [-4.497, 1.506, 11.104], [-6.785, 2.064, 11.114], [-2.607, 4.733, 11.18], [-2.357, 0.87, 11.156], [-5.45, 4.638, 11.854], [-3.056, -1.589, 12.766], [-4.282, 2.456, 12.804], [-6.368, -4.568, 12.992], [-7.106, -0.328, 13.0], [-2.42, 6.933, 13.937], [-1.597, 2.838, 13.698], [-4.822, 0.023, 14.114], [-5.647, 4.163, 14.198], [-3.265, 4.655, 13.811], [-6.432, 1.874, 14.176], [-2.418, 0.54, 13.898], [-5.511, -2.263, 13.397], [-3.84, 2.356, 15.454], [-7.265, -0.541, 15.582], [-3.186, -1.793, 15.559], [-6.546, -4.5, 15.581], [-2.426, 6.898, 16.646], [-5.62, 4.142, 16.724], [-1.624, 2.777, 17.04], [-4.823, 0.016, 16.702], [-3.242, 4.666, 17.619], [-6.428, 1.847, 17.333], [-2.44, 0.44, 17.598], [-5.542, -2.259, 17.383], [-4.027, 2.327, 17.99], [-7.13, -0.564, 18.284], [-3.308, -1.831, 18.359], [-6.399, -4.42, 18.254], [-4.827, 0.292, 19.471], [-1.961, 2.658, 19.743], [-5.567, 3.891, 19.422], [-2.295, 6.983, 19.291]]}}], "notes_on_the_results": {"notes": ["in cell 1 one or more of the contact's atoms have at least four N neighbours, as in their nitride, which the mixed layer's thickness can miss; the barrier is that of this reacted interface", "a negative interface energy may mean that the two crystals gain by reacting, or may come from where a free chemical potential was put in its range. The barrier is that of the arrangements found, and another search could give a different one", "the search could add or remove atoms at the chemical potentials given, as if from a reservoir, and the interface energy includes what that gained; had the two crystals been their only source, with pure elements left over, the same cells would give 1.15 J/m², or less if those elements reacted in turn"]}, "run_times": ["structure search with the learned potential PET-MAD (170 atoms): 777 s on 16 vCPUs (AMD EPYC).", "r²SCAN relaxation in our DFT code (170 atoms): 721 s on 16 vCPUs (AMD EPYC).", "r²SCAN single point in our DFT code (170 atoms): 1,330 s on 16 vCPUs (AMD EPYC)."]}